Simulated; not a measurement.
{"formula": "C8H8Br2O2", "space_group": "P2_1/c", "property": "relaxed structure and formation energy", "method": {"name": "r²SCAN+rVV10", "program": "dft", "known_error": "On molecular and organic crystals with hydrogen in our tests, none with a Hubbard U, it put 14 formation energies 0.1 eV per atom below their measured enthalpies, and made volumes 5% too small, on average. Its competing phases and elements may have used any of our builds. Put on one zero, their energies agreed within 0.13 meV per atom in nine of ten, but about one magnetic run in fifty ended in another state."}, "notes": ["The hull is built from a list of measured and predicted phases of these elements, in the same method. Most of those were relaxed by a learned potential and then loosely by DFT, which in a few left the potential's cell as it was.", "The formation energy leaves out zero-point energy, which matters with so much hydrogen.", "The cohesive energy is relative to free atoms, and not to free molecules.", "An organic compound can lie far above the hull and still keep, since its bonds change only over high barriers.", "The groups are judged by their atoms' distances, and leave out bonds to metals.", "A label such as C1 counts that element's sites, in the structure's order.", "The formation energy is relative to graphite, H₂ molecules, O₂ molecules and solid Br₂.", "Our list of phases has no other structure of this formula, so none was compared.", "In a crystal of molecules, the gap in r²SCAN+rVV10 was typically 35 to 45% narrower than by G₀W₀ in our tests."], "structure": {"cell": {"a": 6.366, "b": 8.321, "c": 10.662, "beta": 126.31}, "sites": [["C", "4e", 0.0949, 0.026, 0.1564], ["C", "4e", 0.1068, 0.5368, 0.8772], ["C", "4e", 0.1152, 0.0777, 0.9386], ["C", "4e", 0.2063, 0.1017, 0.0917], ["H", "4e", 0.0989, 0.0121, 0.6769], ["H", "4e", 0.135, 0.6649, 0.8687], ["H", "4e", 0.2077, 0.1402, 0.8942], ["H", "4e", 0.2255, 0.5011, 0.9988], ["O", "4e", 0.1987, 0.0572, 0.3069], ["Br", "4e", 0.4959, 0.2391, 0.2198]], "relaxed_in": "r²SCAN+rVV10", "before_relaxation": {"source": "a measured one from the Crystallography Open Database", "space_group": "P2_1/c", "cell": {"a": 6.573, "b": 8.438, "c": 10.936, "beta": 126.81}, "sites": [["C", "4e", 0.0916, 0.0256, 0.1521], ["C", "4e", 0.1113, 0.5351, 0.8706], ["C", "4e", 0.1163, 0.0752, 0.9442], ["C", "4e", 0.2013, 0.0986, 0.0923], ["H", "4e", 0.0689, 0.0239, 0.6837], ["H", "4e", 0.1515, 0.6442, 0.8696], ["H", "4e", 0.1959, 0.126, 0.9078], ["H", "4e", 0.1968, 0.5007, 0.9743], ["O", "4e", 0.1909, 0.0578, 0.3], ["Br", "4e", 0.4832, 0.2347, 0.2194]]}}, "values": {"formation_energy_eV_per_atom": -0.167, "energy_above_hull_meV_per_atom": 279, "cohesive_energy_eV_per_atom": 4.62, "band_gap_eV": 3.29, "gap_is_direct": true, "least_direct_gap_eV": 3.29, "density_g_per_cm3": 2.16, "volume_Å3_per_atom": 11.38, "magnetic_order": "none", "covalent_groups_of_non_metals_per_formula_unit": {"C8H8Br2O2": 1}, "dimensions_of_bonding": 0, "is_polar": false, "nearest_neighbours_Å": {"C–H": 1.08, "C–O": 1.35, "C–C": 1.39, "C–Br": 1.89}, "neighbours": {"C1": "1 O at 1.35 Å and 2 C at 1.40 Å", "C2": "3 H at 1.09 Å and 1 O at 1.43 Å", "C3": "1 H at 1.08 Å and 2 C at 1.39 and 1.40 Å (C–C–C 120°)", "C4": "2 C at 1.39 and 1.40 Å (122° apart) and 1 Br at 1.89 Å", "H1, H2, H3 and H4": "1 C at 1.08 to 1.09 Å", "O": "2 C at 1.35 and 1.43 Å (117° apart)", "Br": "1 C at 1.89 Å"}, "lowest_mixture_of_other_formulas": [{"formula": "(H3O)Br", "space_group": "R3m", "share_of_atoms": 0.5, "formation_energy_eV_per_atom": -0.827, "structure_is_from": "the Materials Project"}, {"formula": "C", "share_of_atoms": 0.375}, {"formula": "CH4", "space_group": "I-43m", "share_of_atoms": 0.125, "formation_energy_eV_per_atom": -0.258, "structure_is_from": "the Materials Project"}], "energy_above_that_mixture_meV_per_atom": 279}, "measured": ["Measured at 298 K: a = 6.573 Å, b = 8.438 Å, c = 10.936 Å and β = 126.81° (Luo et al., Acta Crystallographica E, 2010; COD 2226527). The relaxed volume is 6.3% smaller. In the measured cell, the relaxed fractional coordinates put every atom but H within 0.10 Å of its measured place, and every H within 0.27 Å. A measured place of H is often rough, above all where it was found with X-rays, which hardly see H and put it too near the atom that it is bonded to.", "Measured: volume 12.14 Å³/atom (298 K, diffraction)."], "notes_on_the_results": {"notes": ["DFT reaches this structure both by itself and after a learned potential has taken the relaxation's first steps. No distortion of lower symmetry was looked for, except any that an order of spins or orbitals brings, so the crystal may be unstable against one.", "Its volume ends 6% smaller than in the measured structure from which it began. The calculation leaves out thermal and zero-point expansion.", "The strongest bonds, judged by their lengths, form separate C₈H₈O₂Br₂ groups, and the shortest contact between those is H–H at 2.47 Å. Between atoms other than H it is C–Br at 3.19 Å.", "No moments survive from a start with parallel spins.", "The band gap is direct, at the zone-boundary point k = (0.5, 0, 0). Here k is in the reciprocal axes of the conventional cell."]}, "run_times": {"relaxation_and_ground_state": ["The learned potential PET-MAD, first guess at the structure, which DFT may not use (40 atoms): 25 s on 4 vCPUs (AMD EPYC).", "r²SCAN+rVV10 single point, 2 runs (40 atoms, 24 k-points, spin-polarised): 12 to 14 s each on 16 vCPUs (AMD EPYC).", "r²SCAN+rVV10 relaxation, 4 runs (40 atoms): from 13 s (16 k-points, 8 steps) to 23 s (24 k-points, 13 steps) on 16 vCPUs (AMD EPYC), summing to 67 s.", "r²SCAN+rVV10 single point with band energies, 3 runs (40 atoms, 24 k-points): from 8 s (bands at 9 k-points) to 17 s (bands at 75 k-points) on 16 vCPUs (AMD EPYC), summing to 37 s.", "Together these used 36 vCPU-minutes."]}}